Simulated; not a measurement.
{"formula": "BaSrAl2Ge2", "space_group": "P-3m1", "property": "plasma frequency and Fermi velocity", "method": {"name": "r²SCAN", "program": "The DFT code and BoltzTraP2 26.3.1", "known_error": "In our tests on 28 metals, its plasma frequencies missed the measured ones by 13% in the median and were mostly too high, most of all in the magnets Fe and FeSn, at 1.7 and 2.6 times the measured."}, "notes": ["BoltzTraP2 interpolated the bands from 165 irreducible k-points. The sums over the Fermi surface are at 300 K, without spin–orbit coupling. The plasma frequency is Drude's, unscreened. All electrons are taken to have one mean free path λ, which isn't calculated. Correlations that make electrons heavier are left out."], "structure": {"cell": {"a": 4.305, "c": 10.084}, "sites": [["Ba", "1a", 0, 0, 0], ["Sr", "1b", 0, 0, 0.5], ["Al", "2d", "1/3", "2/3", 0.2514], ["Ge", "2d", "1/3", "2/3", 0.7286]], "relaxed_in": "r²SCAN", "starting_structure": "a calculated one from the Alexandria database"}, "values": {"plasma_frequency_eV": 3.52, "rms_fermi_velocity_1e5_m_per_s": 5.47, "resistivity_times_mean_free_path_1e-16_ohm_m2": 22.1, "lowest_plasma_frequency_eV": 2.69, "highest_plasma_frequency_eV": 3.87, "resistivity_times_mean_free_path_along_best_axis_1e-16_ohm_m2": 18.4, "resistivity_times_mean_free_path_along_worst_axis_1e-16_ohm_m2": 36.8}, "ground_state": {"method": "r²SCAN", "program": "dft", "energy_above_hull_meV_per_atom": 3, "magnetic_order": "none"}, "notes_on_the_results": {"notes": ["The plasma frequency is 3.87 eV in the ab plane and 2.69 along c, with a root mean square of 3.52. On their own k-mesh, these sums have 0.43 states per eV and atom at the Fermi level.", "The resistivity times λ is 18.4 × 10⁻¹⁶ Ω m² in the ab plane and 36.8 along c, with a harmonic mean of 22.1."]}, "run_times": {"this_property": ["r²SCAN single point with band energies, 2 runs (6 atoms, 324 k-points): 10 s (bands at 68 k-points) and 16 s (bands at 165 k-points) on 4 vCPUs (AMD EPYC).", "r²SCAN single point with band energies (6 atoms, 324 k-points, bands at 320 k-points): 10 s on 16 vCPUs (AMD EPYC).", "BoltzTraP2, band interpolation and Boltzmann transport, 2 runs (6 atoms, 3 bands): 3 s (68 irreducible k-points) and 4 s (165 irreducible k-points) on 4 vCPUs (AMD EPYC).", "Together these used 4.9 vCPU-minutes."]}}